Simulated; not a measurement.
{"fragment": "HCOO", "formula": "CHO2", "covered_by": "acac*, 4 in the cell, or 2.3 a nm²", "abbreviations": {"acac": "acetylacetonate, C5H7O2"}, "face": "Mo(110)", "about": "Part of a network of reactions for the thermal atomic layer deposition of Mo on itself. The slab was cut from the crystal at rev-vdW-DF2's lattice (a = 3.149 Å), and is 6.7 Å thick, with its lowest 50% of atoms held. In rev-vdW-DF2's tests of this slab with Cl, CO and an adatom, a finer k-mesh than the energies' moved an energy of adsorption by up to 0.03 eV (1.5%), a wider cell (where the site was the same) by 0.02 eV (0.8%), and more held layers by 0.02 eV (0.9%), where the percentages are of those energies' mean size. ", "method": "Plane-wave PAW DFT in our DFT code. rev-vdW-DF2 made the structures and vibrations, from starts that learned potentials proposed, and r²SCAN+rVV10, optB88-vdW and RPBE are single points on those structures. optB88-vdW is close kin to rev-vdW-DF2, so their agreement shows little. RPBE has no dispersion, so it binds large fragments too weakly, to the slab and to each other. A star marks what is adsorbed. Energies are electronic, with no zero-point energy unless they say so. PET-MAD ran with D3 dispersion. The slab is Mo100, with its lowest 50 atoms held, in a cell of 1.75 nm² by 25 Å, with a dipole correction. Its k-mesh is 2×2 shifted for structures and 3×3 for energies, which are extrapolated from a Gaussian smearing of 0.2 eV. Each energy had a search for lower electronic states. rev-vdW-DF2's also tested for a magnet, and the other methods have spin only where it found one. In a bond or a structure the slab's atoms are marked (s) and the layer's (l), and z is from the slab's highest atom under the layer alone. Atoms count as bonded within 1.22 times the sum of their covalent radii plus 0.1 Å, and hollows of different stacking aren't told apart. Wavenumbers are with the slab held still, so by the reduced mass the stretch of a bond to one of its atoms is too low, by up to about half where that atom is much the lighter. The layer is held still too, so the stretch of a heavy atom's bond to one of its light atoms can be several times too low. The layer's copies are spectators, and whatever the equation names is added to them. Every structure has that same count, which stay whole on the slab but are arranged anew, and its energy is taken against the layer alone, as its own search arranged it, which needn't be the lowest way. What is added can squeeze the spectators into the rest of a small cell, which can cost more than on a wide face at this coverage. Only a metal atom that is added, bare or in a complex, may bond to spectators, and not if one of its ligands is their like. Any other bond to one counts as another species, and so as another step. Whether such a layer would form, or last at a process's temperature, isn't tested here.", "the_layer_alone_in_rev-vdW-DF2": {"copies_by_their_bonds": {"C to 1 Mo (×2); C to 2 Mo; O to 2 Mo (×2)": 3, "C to 2 Mo (×3); O to 2 Mo; O to 3 Mo": 1}}, "known_errors": ["Against 9 binding energies of H, O and small molecules on Ru, Rh and Ir, derived from measurements, the mean absolute error was 0.33 eV (29% of the mean size) in rev-vdW-DF2, 0.49 (43%) in r²SCAN+rVV10, 0.33 (29%) in optB88-vdW and 0.29 (25%) in RPBE. In rev-vdW-DF2, all of them were too strong. RPBE's error is mostly that of NH₃ and two alkanes, which it binds too weakly or not at all. In rev-vdW-DF2, 7 differences between them of over 0.2 eV (0.61 on average) were 25% off, and 100% had the right sign. So rev-vdW-DF2 missed our pass mark (0.2 eV and 25%, with differences under 50% off and 85% right in sign). Trends between faces are barely tested. No measured case had a halogen, a precursor or a large ligand, or was on Mo or a compound.", "That check is of clean faces. Among spectators only two values were checked, water's binding among O on Ru and CO's barrier to burning among O on Rh (with 0.44 of a layer, against the measured 0.5), and the mean absolute error was 0.18 eV (20% of the mean size) in rev-vdW-DF2, 0.33 (37%) in r²SCAN+rVV10, 0.18 (21%) in optB88-vdW and 0.27 (30%) in RPBE. These are too few for a pass.", "A lower arrangement may exist. A fragment that is no step's reactant has seldom had such a start.", "Of 161 random states and tops on covered faces, a search twice as long from another seed found one lower by over 0.1 eV for 29 (18%), by 1.12 eV at most, and only a higher one for 25. It found one for 1 of the 2 that had none.", "In 14 random cases with no spin in the narrower cells, VASP's r²SCAN+rVV10 gave the saddles' heights over their two ends within 0.008 eV of this program's on average (1.0% of their mean size), and 0.04 eV at worst."], "search": "The learned potential PET-MAD relaxed 73 starts, and then 48 changes to the lowest. Some were set aside, as a spectator broke up (1 start). Another learned potential relaxed the lowest again. DFT relaxed 4 of the proposed structures.", "reaction": "2 H2O(g) + CH4(g) → HCOO* + 3.5 H2(g)", "its_energy_eV": {"covered": {"rev-vdW-DF2": 0.31, "r²SCAN+rVV10": 0.19, "optB88-vdW": 0.3, "RPBE": 1.71, "range": "1.52 eV, 242% of their mean size (0.12 eV without RPBE)", "signs": "agree"}, "clean": {"rev-vdW-DF2": -0.16, "r²SCAN+rVV10": -0.11, "optB88-vdW": -0.26, "RPBE": 0.98}}, "rise_from_the_clean_face_eV": {"rev-vdW-DF2": 0.46, "r²SCAN+rVV10": 0.29, "optB88-vdW": 0.56, "RPBE": 0.73, "range": "0.44 eV, 86% of their mean size (0.27 eV without RPBE)", "signs": "agree"}, "in_rev-vdW-DF2": {"bonded": "O to 2 Mo (×2); C to 2 Mo", "bonded_on_the_clean_face": "O to 2 Mo (×2); C to 2 Mo", "bonds_to_the_slab_Å": {"O1–Mo(s)": [2.16, 2.21], "C2–Mo(s)": [2.33, 2.43], "O4–Mo(s)": [2.14, 2.24]}, "own_bonds_Å": {"O1–C2": 1.36, "C2–H3": 1.1, "C2–O4": 1.37}, "bader_charge_e": -1.27, "bader_charges_e": {"O1": -1.1, "C2": 0.87, "H3": 0.07, "O4": -1.1}, "work_function_eV": {"the_layer_alone": 3.74, "with_it": 3.59}, "wavenumbers_cm-1": "171 231 265 343 393 486 600 834 1063 1086 1283 2965", "to_the_nearest_spectators_Å": ["O4–H(l) 2.15", "C2–O(l) 2.85", "O1–H(l) 3.05"], "structure_Å": "O1 0.00 0.00 1.62; C2 -1.06 -0.84 1.83; H3 -0.94 -1.52 2.68; O4 -2.32 -0.33 1.72; Mo(s) 0.43 -1.43 0.00; Mo(s) -0.44 1.12 -0.17; Mo(s) -2.25 -1.55 -0.04; Mo(s) -3.16 1.04 0.15; H(l) -3.56 0.35 3.34; O(l) -2.50 -3.25 1.39; H(l) 0.39 2.84 2.67"}, "notes": ["Some of the clean face's values are from a cell of another width."], "run_times": ["a search for a fragment's layers with the learned potential PET-MAD (212 atoms): 4,289 s on 16 vCPUs (AMD EPYC).", "anneals by molecular dynamics, and relaxations with a learned potential, and not DFT (156 atoms): 136 s on one shared H100.", "relaxations with a learned potential, and not DFT, 2 runs (156 to 160 atoms): 2 to 3 s each on one shared H100.", "rev-vdW-DF2 relaxation of a slab in our DFT code, 8 runs (156 to 160 atoms): 308 to 880 s each on 16 vCPUs (AMD EPYC, Intel Xeon).", "a run of our DFT code that needed more memory, 4 runs (156 to 160 atoms): 287 to 350 s each on 16 vCPUs (AMD EPYC, Intel Xeon).", "rev-vdW-DF2 single point on a slab in our DFT code, with a search for lower electronic states, 4 runs (156 to 160 atoms): 289 to 485 s each on 32 vCPUs (AMD EPYC).", "a search for a fragment's poses with the learned potential PET-MAD (104 atoms): 694 s on 16 vCPUs (Intel Xeon).", "a search for a fragment's poses among spectators with the learned potential PET-MAD (160 atoms): 989 s on 16 vCPUs (AMD EPYC).", "r²SCAN+rVV10 single point on a slab in our DFT code, with a search for lower electronic states, 2 runs (156 to 160 atoms): 420 to 1,117 s each on 16 vCPUs (AMD EPYC, Intel Xeon).", "optB88-vdW single point on a slab in our DFT code, with a search for lower electronic states, 2 runs (156 to 160 atoms): 179 to 209 s each on 16 vCPUs (AMD EPYC).", "RPBE single point on a slab in our DFT code, with a search for lower electronic states, 2 runs (156 to 160 atoms): 104 to 149 s each on 16 vCPUs (AMD EPYC).", "rev-vdW-DF2 single point on a slab in our DFT code, with a search for lower electronic states (156 atoms): 78 s on 16 vCPUs (AMD EPYC).", "rev-vdW-DF2 force constants of an adsorbate by finite differences in our DFT code (160 atoms): 1,653 s on 16 vCPUs (Intel Xeon)."]}